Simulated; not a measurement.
{"formula": "Na3InCr2O6", "space_group": "C2/m", "property": "refractive index and optical absorption", "method": {"name": "r²SCAN+U by independent particles, moved to HSE06's gap, without excitons, local fields, phonons or spin–orbit coupling", "program": "dft", "known_error": "We have no test on magnets, and in our tests on 54 other crystals with direct gaps over 1.2 eV, it missed the refractive index measured below the gap by 3% on average."}, "notes": ["In a magnet one shift for all transitions is crude, and those within an ion's own shell, which colour many such crystals, are missing.", "Spin–orbit coupling, which is left out, may change the gap and this spectrum.", "The onsets share the error of HSE06's gap. In our tests on 44 magnetic insulators of 3d metals, HSE06 missed the measured gap, mostly an edge of absorption, by 0.7 eV on average, and was usually too wide.", "Coordinates of k are in the reciprocal axes of the conventional cell.", "The remaining notes are on the crystal's structure and ground state.", "In our tests on oxides, the gap in r²SCAN with a U missed measured ones by 0.5 eV on average, and was about as often too wide as too narrow.", "r²SCAN+U can choose the wrong magnetic order, or give one to a crystal that really has none."], "caution": "The crystal's structure or ground state is in some doubt; see the notes after the results.", "structure": {"cell": {"a": 5.328, "b": 9.229, "c": 5.632, "beta": 108.43}, "sites": [["Na", "2a", 0, 0, 0], ["Na", "4g", 0, 0.3325, 0], ["In", "2d", 0, 0.5, 0.5], ["Cr", "4h", 0, 0.1668, 0.5], ["O", "4i", 0.2153, 0, 0.704], ["O", "8j", 0.2439, 0.3237, 0.7023]], "relaxed_in": "r²SCAN+U (U = 1 eV on Cr)", "starting_structure": "a calculated one from the Alexandria database"}, "values": {"refractive_index_at_long_wavelengths": 1.9, "electronic_permittivity": 3.59, "refractive_index_at_589_nm": 1.93, "refractive_index_at_589_nm_by_polarisation": {"perpendicular to the ab plane": 1.84, "along b": 1.97, "along a": 1.97}, "birefringence_at_long_wavelengths": 0.12, "birefringence_at_589_nm": 0.131, "abbe_number": 35, "onset_of_direct_absorption_at_1_per_μm_eV": 4.88, "onset_above_band_gap_eV": 0.29, "onset_of_direct_absorption_at_10_per_μm_eV": 5.29, "direct_absorption_at_589_nm_per_μm": 0, "efficiency_of_an_ideal_solar_cell_0.5_μm_thick_by_direct_absorption_percent": 0.0}, "ground_state": {"method": "r²SCAN+U", "program": "dft", "energy_above_hull_meV_per_atom": 32, "magnetic_order": "ferromagnetic", "kind_of_order_is_decided_in_this_method": false}, "notes_on_the_results": {"notes": ["Every transition is moved up by 1.50 eV, which makes the least direct gap 4.82 eV, as in HSE06. The band gap in HSE06 is 4.59 eV, and without phonons nothing is absorbed between the two.", "The transition across r²SCAN+U's least direct gap, at a point near k = (0.19, 0.88, 0.33), is weak: its Kane energy 2|p|²/m is 0.04 eV, as a mean over polarisations. The first transition at that point whose mean Kane energy is 1 eV or more lies 1.54 eV higher.", "The polarisations' onsets lie close together: their spread, from where one reaches 1 per μm to where all do, is 0.06 eV.", "Up to 12 eV, the mean ε₂, smoothed by 0.1 eV, has peaks of 1.2 at 5.6 eV, 5.2 at 7.0 eV and 6.0 at 7.9 eV.", "The remaining notes are on the crystal's structure and ground state.", "The magnetic order is undecided, since the lowest states are too close to rank with confidence.", "The gap depends on the order: in r²SCAN+U and on the same k-points, another state, with opposed spins and no net moment, has a gap that is 0.17 eV wider."]}, "run_times": {"this_property": ["HSE06 single point with band energies (12 atoms, 36 k-points, bands at 7 k-points, spin-polarised): 34 s on 16 vCPUs (Intel Xeon).", "r²SCAN+U single point with independent-particle optics (12 atoms, 384 k-points, 97 bands, k·p interpolation between the k-points, spin-polarised): 63 s on 16 vCPUs (Intel Xeon).", "r²SCAN+U single point with independent-particle optics (12 atoms, 384 k-points, 1 k-point for the optics, 28 empty bands, spin-polarised): 29 s on 16 vCPUs (Intel Xeon).", "Together these used 34 vCPU-minutes."]}}